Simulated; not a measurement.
{"material": "amorphous SiO₂/largely crystalline HfO₂ with an oxide layer of 75% La and 25% B", "family": "dipole layers between amorphous silica and largely crystalline hafnia", "design": {"dopant": "B", "codopant": "La", "share": 75}, "added_cations_1e14_per_cm2": {"B": 1.81, "La": 5.44}, "method": "Learned potentials made this structure. NEP89 quenched the two films, and PET-MAD relaxed them, and then, with every mass set to 25 u, melted the middle of the stack at 5000 K, held it at 3200 K for 4.5 ps, cooled it to 1400 K in 9 ps and then to 100 K, and relaxed it. r²SCAN at 500 eV (PAW, Γ point, dipole correction) then relaxed it for up to 12 steps, towards 0.12 eV/Å. Atoms tagged 0 stayed where the potentials put them, and those tagged 2 moved as one body. The undoped stacks' and crystalline oxides' values were calculated beforehand in the DFT code, with the same PAW files. A threshold shift is the vacuum step of a blank, which is the same stack with a layer of HfO₂, less this stack's.", "check_against_measurements": "This method missed its check: for six elements, differences between mean shifts were 0.32 V off, where 0.25 was allowed and predicting no change gives 0.44. That supports a large change's direction, and not its size. The other quantities are unchecked.", "limits": "There is no silicon channel, gate metal or fixed charge, and the layer was put at the interface by hand. The potentials have no explicit long-range electrostatics. PET-MAD's energies favour large dipoles more than r²SCAN's do, so it probably exaggerates differences between layers. The slab's free faces can set its gap. The melt's height is fixed by an assumed volume for each oxide, which the added thickness mostly repeats.", "note": "This is one small glass. Its step scatters from glass to glass by 0.6 to 1.2 V, depending on the layer, so only the mean of many is a prediction. A state's shares are as the DFT code divides it among the atoms, and another division would give other shares.", "zero_of_the_shifts": "The blank only adds HfO₂ to HfO₂, which should shift nothing, yet its vacuum step lies 0.26 ± 0.05 V from that of the stack with no layer, for an unknown cause. So the zero of these shifts is unsure by about that much, and those from the blank were mostly more negative than the measured ones.", "threshold_shift_of_all_cells_V": {"mean": -0.609, "standard_error": 0.068, "cells": 127, "mean_from_the_stack_with_no_layer": -0.345}, "r2SCAN": {"vacuum_step_hafnia_less_silica_eV": -0.493, "slab_gap_eV": 3.703, "highest_filled_state_shares": {"O": 0.95, "Si": 0.0, "Hf": 0.04, "B": 0.0, "La": 0.0}, "lowest_empty_state_shares": {"O": 0.05, "Si": 0.0, "Hf": 0.0, "B": 0.0, "La": 0.95}, "threshold_shift_V": -0.423, "largest_force_left_eV_per_angstrom": 0.114, "dopants": {"B": {"effective_coordination_number": 2.88, "oxygen_bond_angstrom": 1.373, "share_of_its_oxygens_on_Si": 0.5, "share_of_its_oxygens_on_Hf": 0.33}, "La": {"effective_coordination_number": 5.09, "oxygen_bond_angstrom": 2.403, "share_of_its_oxygens_on_Si": 0.37, "share_of_its_oxygens_on_Hf": 0.6}}, "Si_O_Si_bridges": 42, "oxygens_on_one_Si": 12, "O_O_bonds": 0}, "structure_from_the_learned_potentials": {"cell_angstrom": [10.5, 10.5, 30.0], "elements": "O O O O O O O O O O Si O O Si O Si O Si Si Si O O Si O Si Si O O O O O O O O O Si Si Si Si O O O O Si Si Si Si O O O O O O Si O Si Si Si O Si Si O O O Si O O O O O O O O O Hf O O Hf O O O O Hf Hf O Hf Hf O O O O O O O Hf Hf Hf O O O Hf O O O O Hf O O O O O Hf Hf O O O O Hf O O O Hf Hf O O Hf Hf O O O Hf O Hf O O Hf Hf O Hf O Hf O O O O O O O B O La O O O La O La B La O La La O O", "tags": "11111101011001100110110011000111111010000000110010101101010001010100000021221212222211112112111112211221111222121222221121212211222221111121221111111111111111111111", "positions_angstrom": [[5.517, 6.986, 13.747], [7.69, 7.808, 12.583], [8.545, 8.892, 15.731], [1.612, 0.355, 9.826], [4.121, 5.39, 15.62], [2.768, 6.295, 13.333], [4.453, 9.65, 7.055], [10.218, 9.919, 11.314], [8.537, 1.467, 6.606], [9.484, 6.488, 11.305], [3.089, 5.229, 12.117], [7.376, 3.233, 5.293], [0.946, 4.693, 7.295], [3.566, 2.445, 12.684], [5.71, 0.085, 10.847], [6.876, 3.673, 9.217], [5.668, 2.308, 6.818], [4.863, 10.483, 12.225], [1.835, 1.866, 10.364], [7.638, 4.477, 6.334], [7.48, 4.794, 10.239], [6.968, 2.126, 9.725], [7.037, 1.801, 6.079], [3.736, 7.984, 9.114], [0.338, 3.586, 11.915], [0.032, 10.306, 9.793], [4.227, 7.091, 6.707], [0.634, 2.072, 6.887], [2.06, 8.692, 7.188], [9.772, 7.196, 13.986], [4.098, 4.047, 12.693], [3.747, 5.929, 10.784], [5.773, 9.45, 13.136], [9.834, 3.988, 10.728], [1.095, 4.345, 19.255], [10.15, 5.696, 7.319], [8.806, 6.682, 12.77], [1.544, 3.213, 7.624], [5.978, 0.838, 9.466], [6.539, 0.26, 5.702], [0.088, 8.867, 9.021], [5.784, 6.479, 8.684], [7.687, 3.846, 7.832], [4.573, 2.698, 7.944], [6.078, 7.913, 12.59], [4.733, 6.95, 9.898], [0.469, 8.68, 7.439], [9.09, 5.178, 6.194], [5.583, 7.675, 11.065], [5.279, 3.87, 8.859], [3.413, 9.808, 12.053], [10.352, 9.984, 6.663], [3.235, 2.174, 11.1], [9.044, 7.391, 15.513], [9.738, 0.863, 8.794], [2.743, 6.011, 15.019], [5.798, 6.813, 7.077], [9.049, 5.29, 10.257], [4.536, 1.378, 8.9], [9.944, 0.983, 7.193], [3.575, 8.362, 7.525], [7.052, 3.995, 16.506], [6.461, 5.6, 6.248], [0.722, 2.066, 11.539], [6.073, 9.755, 6.918], [4.817, 1.436, 12.98], [9.519, 5.755, 8.812], [6.605, 8.215, 6.766], [3.15, 3.108, 7.284], [6.627, 10.364, 8.334], [1.504, 2.949, 9.212], [10.481, 7.232, 6.922], [4.66, 1.367, 22.889], [2.772, 5.592, 21.137], [1.158, 8.088, 24.279], [1.155, 9.342, 22.696], [7.589, 6.523, 15.587], [6.406, 5.504, 23.178], [6.46, 0.253, 21.074], [1.16, 6.617, 22.891], [6.406, 4.129, 24.649], [8.154, 9.344, 22.696], [9.907, 5.505, 23.179], [4.659, 2.837, 24.28], [9.806, 6.574, 16.687], [5.634, 6.656, 19.418], [8.306, 5.362, 17.316], [1.01, 1.376, 19.581], [8.157, 6.62, 22.889], [1.644, 5.02, 15.582], [2.84, 1.987, 16.679], [1.16, 4.091, 22.699], [7.708, 6.234, 18.971], [4.786, 2.452, 18.682], [4.478, 1.067, 17.399], [1.351, 6.23, 20.03], [1.23, 10.01, 20.158], [2.909, 1.689, 24.706], [2.907, 4.13, 24.657], [3.952, 7.833, 19.836], [8.18, 1.262, 20.478], [9.902, 1.69, 24.706], [2.909, 6.94, 24.707], [4.593, 4.977, 19.098], [6.221, 0.966, 16.411], [7.865, 2.12, 17.049], [3.729, 9.579, 16.092], [6.407, 9.38, 24.654], [8.158, 1.372, 22.88], [4.657, 6.619, 22.887], [6.416, 8.185, 20.482], [9.905, 0.254, 23.18], [4.875, 3.561, 20.476], [6.406, 6.938, 24.706], [9.907, 6.94, 24.705], [4.663, 9.343, 22.694], [4.654, 4.092, 22.698], [2.907, 0.254, 23.179], [2.262, 6.568, 18.263], [9.806, 5.689, 20.986], [1.156, 1.367, 22.896], [8.248, 4.374, 20.428], [4.659, 8.088, 24.278], [5.349, 7.488, 17.551], [2.908, 9.381, 24.648], [8.157, 2.838, 24.275], [4.859, 9.556, 20.553], [9.712, 10.412, 21.007], [8.157, 4.096, 22.693], [6.412, 1.687, 24.703], [8.156, 8.089, 24.28], [9.906, 4.132, 24.65], [6.41, 0.252, 23.178], [9.519, 2.798, 20.867], [1.642, 4.565, 11.802], [3.32, 8.239, 17.902], [1.159, 2.962, 20.671], [1.924, 9.531, 18.361], [1.157, 2.84, 24.283], [6.844, 2.852, 20.52], [2.908, 5.502, 23.183], [9.902, 9.382, 24.651], [0.453, 8.064, 20.139], [8.202, 5.212, 13.133], [3.112, 2.788, 20.849], [2.362, 2.272, 13.684], [7.732, 3.093, 13.949], [4.649, 9.99, 18.586], [8.654, 3.876, 13.475], [1.819, 9.621, 14.558], [1.07, 1.466, 15.367], [9.519, 1.923, 16.136], [8.095, 0.903, 18.599], [6.402, 5.331, 21.018], [6.246, 8.772, 15.786], [2.647, 7.599, 15.612], [2.848, 4.256, 17.538], [2.722, 8.988, 15.341], [8.718, 8.04, 20.731], [2.997, 10.35, 21.053], [6.075, 4.752, 14.517], [1.447, 8.897, 12.347], [8.647, 3.762, 18.471], [10.025, 3.621, 13.316]]}, "structure_after_r2SCAN": {"cell_angstrom": [10.5, 10.5, 30.0], "elements": "O O O O O O O O O O Si O O Si O Si O Si Si Si O O Si O Si Si O O O O O O O O O Si Si Si Si O O O O Si Si Si Si O O O O O O Si O Si Si Si O Si Si O O O Si O O O O O O O O O Hf O O Hf O O O O Hf Hf O Hf Hf O O O O O O O Hf Hf Hf O O O Hf O O O O Hf O O O O O Hf Hf O O O O Hf O O O Hf Hf O O Hf Hf O O O Hf O Hf O O Hf Hf O Hf O Hf O O O O O O O B O La O O O La O La B La O La La O O", "tags": "11111101011001100110110011000111111010000000110010101101010001010100000021221212222211112112111112211221111222121222221121212211222221111121221111111111111111111111", "positions_angstrom": [[5.533, 6.994, 13.633], [7.73, 7.887, 12.557], [8.723, 9.063, 15.608], [1.614, 0.364, 9.793], [4.148, 5.462, 15.502], [2.785, 6.356, 13.236], [4.453, 9.65, 7.055], [10.235, 9.93, 11.313], [8.537, 1.467, 6.606], [9.484, 6.55, 11.24], [3.119, 5.255, 12.064], [7.376, 3.233, 5.293], [0.946, 4.693, 7.295], [3.584, 2.488, 12.639], [5.706, 0.094, 10.843], [6.876, 3.673, 9.217], [5.668, 2.308, 6.818], [4.852, 10.497, 12.22], [1.838, 1.862, 10.357], [7.638, 4.477, 6.334], [7.483, 4.793, 10.238], [6.97, 2.126, 9.713], [7.037, 1.801, 6.079], [3.736, 7.984, 9.114], [0.381, 3.609, 11.91], [0.041, 10.306, 9.792], [4.227, 7.091, 6.707], [0.634, 2.072, 6.887], [2.06, 8.692, 7.188], [9.896, 7.344, 13.857], [4.139, 4.079, 12.625], [3.795, 5.934, 10.739], [5.797, 9.488, 13.118], [9.843, 4.018, 10.748], [1.21, 4.475, 19.127], [10.15, 5.696, 7.319], [8.861, 6.771, 12.723], [1.544, 3.213, 7.624], [5.978, 0.838, 9.466], [6.539, 0.26, 5.702], [0.088, 8.867, 9.021], [5.784, 6.479, 8.684], [7.687, 3.846, 7.832], [4.573, 2.698, 7.944], [6.114, 7.965, 12.541], [4.756, 6.977, 9.889], [0.469, 8.68, 7.439], [9.09, 5.178, 6.194], [5.627, 7.737, 11.011], [5.279, 3.87, 8.859], [3.413, 9.81, 12.056], [10.352, 9.984, 6.663], [3.247, 2.177, 11.066], [9.183, 7.55, 15.404], [9.738, 0.863, 8.794], [2.778, 6.116, 14.923], [5.798, 6.813, 7.077], [9.05, 5.305, 10.261], [4.536, 1.378, 8.9], [9.944, 0.983, 7.193], [3.575, 8.362, 7.525], [7.13, 4.162, 16.377], [6.461, 5.6, 6.248], [0.726, 2.082, 11.52], [6.073, 9.755, 6.918], [4.8, 1.454, 12.967], [9.519, 5.755, 8.812], [6.605, 8.215, 6.766], [3.15, 3.108, 7.284], [6.627, 10.364, 8.334], [1.504, 2.949, 9.212], [10.481, 7.232, 6.922], [4.811, 1.498, 22.704], [2.946, 5.726, 20.954], [1.309, 8.219, 24.094], [1.306, 9.473, 22.511], [7.738, 6.694, 15.461], [6.558, 5.634, 22.994], [6.604, 0.377, 20.893], [1.311, 6.747, 22.706], [6.557, 4.26, 24.464], [8.305, 9.475, 22.511], [10.058, 5.636, 22.994], [4.811, 2.967, 24.096], [9.959, 6.73, 16.556], [5.783, 6.778, 19.237], [8.464, 5.478, 17.144], [1.151, 1.504, 19.42], [8.308, 6.75, 22.704], [1.657, 5.16, 15.494], [2.91, 2.12, 16.566], [1.312, 4.221, 22.514], [7.855, 6.358, 18.777], [4.957, 2.563, 18.507], [4.547, 1.187, 17.258], [1.486, 6.359, 19.895], [1.378, 10.139, 19.995], [3.06, 1.82, 24.522], [3.058, 4.26, 24.472], [4.112, 7.946, 19.671], [8.314, 1.39, 20.31], [10.054, 1.821, 24.521], [3.06, 7.071, 24.522], [4.751, 5.096, 18.908], [6.288, 1.077, 16.247], [7.898, 2.273, 16.929], [3.826, 9.7, 15.935], [6.558, 9.511, 24.469], [8.309, 1.503, 22.696], [4.809, 6.749, 22.702], [6.571, 8.315, 20.284], [10.056, 0.385, 22.995], [5.02, 3.704, 20.305], [6.557, 7.068, 24.521], [10.058, 7.071, 24.52], [4.815, 9.474, 22.509], [4.806, 4.222, 22.513], [3.058, 0.385, 22.994], [2.385, 6.697, 18.13], [9.942, 5.833, 20.812], [1.308, 1.498, 22.711], [8.389, 4.506, 20.258], [4.81, 8.219, 24.094], [5.487, 7.627, 17.378], [3.059, 9.512, 24.463], [8.309, 2.969, 24.09], [5.012, 9.673, 20.382], [9.861, 10.545, 20.823], [8.309, 4.227, 22.508], [6.563, 1.818, 24.519], [8.308, 8.219, 24.095], [10.057, 4.262, 24.465], [6.561, 0.382, 22.993], [9.653, 2.931, 20.683], [1.677, 4.592, 11.733], [3.456, 8.352, 17.753], [1.294, 3.078, 20.527], [2.077, 9.664, 18.197], [1.309, 2.97, 24.098], [6.987, 2.985, 20.354], [3.06, 5.632, 22.999], [10.054, 9.512, 24.466], [0.597, 8.2, 19.955], [8.309, 5.303, 13.128], [3.258, 2.924, 20.644], [2.358, 2.4, 13.618], [7.732, 3.148, 13.772], [4.799, 10.101, 18.41], [8.704, 3.933, 13.413], [1.822, 9.737, 14.536], [1.086, 1.565, 15.322], [9.525, 2.107, 15.986], [8.182, 1.018, 18.435], [6.547, 5.474, 20.837], [6.412, 9.02, 15.725], [2.74, 7.715, 15.463], [2.945, 4.379, 17.426], [2.794, 9.107, 15.243], [8.862, 8.175, 20.552], [3.149, 10.479, 20.867], [6.122, 4.86, 14.415], [1.416, 8.882, 12.393], [8.761, 3.875, 18.301], [10.081, 3.674, 13.312]]}, "run_times": ["melt and quench of 2 cells with the learned potential PET-MAD, 64 runs (164 atoms): 2,073 to 5,187 s each on 4 vCPUs (AMD EPYC, Intel Xeon).", "r²SCAN relaxation, 127 runs (164 atoms): 141 to 1,256 s each on 16 vCPUs (AMD EPYC, Intel Xeon).", "HSE06 single point, 4 runs (164 atoms): 614 to 1,033 s each on 16 vCPUs (Intel Xeon)."]}